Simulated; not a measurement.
{"formula": "Tm2Ni2Sn", "space_group": "P4/mbm", "property": "Mössbauer parameters", "of": {"nucleus": "119Sn"}, "method": {"name": "r²SCAN", "program": "our DFT code", "known_error": "In our tests its isomer shifts missed 27 measured ones by 0.12 mm/s on average, and its splittings were typically a quarter off, and too large for tin(II)."}, "notes": ["The parameters are for atoms at rest. Velocities are for the γ ray of 23.87 keV. The splitting has the sign of eQVzz, for the excited level's tabulated quadrupole moment Q of −132 mb (Stone, IAEA, INDC(NDS)-0833, 2021).", "The isomer shift is against CaSnO₃ or SnO₂, from the density at the nucleus by a straight line that is fitted to the measured shifts of 27 sites. How well it ranks similar crystals hasn't been tested. Any hyperfine field from the 4f moments of Tm is left out.", "Spin–orbit coupling is left out, which can move the gradients at and beside Sn. In our tests it moved some heavy elements' by next to nothing, and Bi's in Bi₂Se₃ by over half.", "The remaining notes are on the crystal's structure and ground state.", "A real form can lie above another if it is made at high pressure or temperature. DFT can also misrank two forms, as r²SCAN puts rutile above anatase, and hcp Co above bcc.", "Tm is calculated as trivalent, with its 4f electrons held in the core, so their moment and levels are left out. Its PAW file is pslibrary's, regenerated with an added f projector that was set by agreement with VASP.", "The ground state's values with spin–orbit coupling are our DFT code's without it, plus the changes that VASP finds in r²SCAN, since our DFT code can't add it with our PAW files that hold 4f electrons in the core."], "structure": {"cell": {"a": 7.244, "c": 3.574}, "sites": [["Tm", "4g", 0.1726, 0.6726, 0], ["Ni", "4h", 0.3792, 0.8792, 0.5], ["Sn", "2b", 0, 0, 0.5]], "relaxed_in": "r²SCAN", "starting_structure": "a calculated one from the Materials Project"}, "values": {"sites": {"Sn": {"isomer_shift_mm_per_s": 1.7, "quadrupole_splitting_mm_per_s": -0.88, "Vzz_1e21_V_per_m2": 10.6, "asymmetry": 0, "Vzz_axis": "along c"}}}, "ground_state": {"method": "r²SCAN", "program": "our DFT code", "energy_above_hull_meV_per_atom": 18, "magnetic_order_without_4f_moments": "none"}, "notes_on_the_results": {"notes": ["By Löwdin's projections, Sn's valence shell holds 1.33 s and 3.08 p electrons, of which the p orbital along the axis of Vzz holds 0.92 electrons, and the two across it 1.08 each on average. These counts move charge from anions to cations, so they compare only between sites with like neighbours, and to about 0.03 electron. In our tests an imbalance of under 0.2 electron followed the gradient poorly. In a few test crystals an s electron was worth about +3.6 mm/s of shift, and a p electron −0.4.", "The remaining notes are on the crystal's structure and ground state.", "The crystal lies 18 meV per atom above another structure of this formula, one built by analogy with a form of Tm₂Ni₂Pb, in space group Cmmm."]}, "run_times": {"this_property": ["Our DFT code, r²SCAN single point with electric field gradients (10 atoms, 2,106 k-points): 23 s on 16 vCPUs (AMD EPYC).", "Our DFT code, r²SCAN single point with electric field gradients (10 atoms, 980 k-points): 37 s on 4 vCPUs (AMD EPYC).", "Our DFT code, r²SCAN single point (10 atoms, 448 k-points): 30 s on 4 vCPUs (AMD EPYC).", "Together these used 11 vCPU-minutes."]}}